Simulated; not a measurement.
{"material": "amorphous W₅₅Ir₄₀Au₅", "nominal_atomic_percent": {"Au": 5.0, "Ir": 40.0, "W": 55.0}, "how_its_cells_were_made": "The learned potential PET-MAD-S 1.6 cooled 6 melts of about 100 atoms (starting temperature 2500 to 3300 K) at 22 to 68 K/ps, with its pressure corrected to DFT's, to 45% of their starting temperature, and then to 300 K in a few ps. VASP, in r²SCAN at one k-point, without spin, then relaxed each glass's atoms and volume at 0 K. So fast a quench leaves more disorder than a real glass has, and the composition may really crystallise or unmix.", "cell": "Number 3 of 5. One cell's values scatter about the glass's.", "atoms_in_the_cell": {"Au": 5, "Ir": 41, "W": 56}, "structure": {"method": "A learned potential's quench, relaxed in r²SCAN by VASP.", "cubic_cell_side_angstrom": 11.733, "positions_angstrom": {"Au": [[11.26, 11.59, 2.56], [11.47, 10.14, 5.25], [0.61, 1.16, 4.77], [8.47, 7.88, 8.12], [7.17, 2.38, 8.15]], "Ir": [[1.82, 3.41, 6.16], [10.31, 8.99, 3.04], [6.31, 10.1, 0.95], [5.06, 0.66, 0.64], [11.67, 6.57, 6.64], [0.69, 10.01, 9.88], [2.36, 3.02, 2.07], [0.49, 1.17, 10.14], [3.9, 4.6, 3.72], [1.27, 11.3, 0.46], [8.63, 0.01, 1.83], [9.97, 1.3, 6.18], [9.12, 8.64, 5.52], [4.1, 9.07, 5.85], [4.93, 1.26, 9.63], [9.31, 4.66, 3.41], [2.11, 8.0, 11.7], [1.88, 9.81, 7.38], [10.17, 5.85, 8.74], [5.04, 10.4, 10.27], [0.02, 6.3, 11.55], [3.95, 4.0, 11.6], [10.73, 3.39, 10.02], [9.05, 2.07, 0.07], [4.59, 0.19, 5.1], [5.95, 9.0, 7.93], [0.61, 7.18, 2.34], [7.34, 5.44, 8.31], [6.38, 2.82, 11.44], [1.24, 3.85, 11.39], [1.71, 8.02, 4.87], [10.18, 2.15, 3.49], [8.22, 6.99, 3.72], [10.14, 4.42, 0.63], [7.18, 11.32, 8.71], [5.69, 7.68, 3.65], [2.34, 0.72, 6.83], [5.07, 5.76, 1.68], [4.55, 2.3, 7.08], [2.67, 2.79, 9.31], [5.73, 2.55, 4.6]], "W": [[2.41, 5.59, 1.34], [2.79, 1.57, 11.72], [6.14, 5.79, 10.89], [6.64, 9.98, 5.5], [9.47, 9.89, 9.72], [6.61, 7.25, 6.09], [8.99, 11.39, 4.37], [2.87, 5.88, 10.16], [9.75, 6.81, 1.55], [3.29, 7.71, 2.61], [7.06, 7.42, 1.25], [8.87, 9.41, 0.58], [2.33, 7.2, 7.35], [4.8, 7.91, 11.6], [6.59, 5.03, 3.82], [10.99, 8.91, 7.64], [3.27, 8.81, 9.41], [8.93, 5.7, 6.1], [7.1, 0.7, 6.02], [11.37, 8.91, 0.41], [7.34, 0.26, 11.11], [1.37, 9.63, 2.53], [0.89, 4.84, 8.7], [9.56, 1.14, 9.1], [10.81, 6.67, 4.26], [11.51, 2.06, 1.0], [8.91, 6.73, 10.85], [11.59, 11.53, 7.9], [0.13, 4.33, 2.58], [11.07, 3.83, 5.37], [5.17, 2.85, 2.03], [3.59, 10.1, 0.77], [4.73, 11.22, 7.62], [9.07, 10.72, 7.07], [4.58, 9.95, 3.19], [8.24, 3.09, 5.32], [8.31, 4.13, 10.27], [10.42, 11.55, 11.43], [2.34, 10.73, 4.8], [7.74, 2.44, 2.6], [3.39, 4.82, 7.48], [3.14, 2.21, 4.41], [7.67, 9.47, 3.12], [0.25, 2.34, 7.79], [4.14, 6.44, 5.45], [2.64, 11.72, 9.27], [7.03, 8.71, 10.34], [7.64, 4.65, 1.22], [0.59, 7.49, 9.41], [9.52, 3.57, 7.64], [5.94, 4.52, 6.43], [6.25, 0.27, 3.06], [4.89, 6.75, 8.67], [5.17, 3.89, 9.21], [2.96, 0.35, 2.57], [1.6, 5.4, 4.44]]}}, "density": {"method": "The volume that VASP's r²SCAN gave after the learned potential's quench.", "known_error": "Against 31 measured amorphous metals it was 3% high on average, and its root-mean-square error in a change was 9%.", "g_per_cm3": 19.7}, "resistivity": {"method": "Calculated by the Kubo–Greenwood formula, in r²SCAN without spin, by our plane-wave PAW DFT code, at 500 eV on a shifted 3×3×3 mesh. The formula's delta function is broadened to a half-width of 0.1 eV at 1/e of its height. The conductivity is averaged over the axes. The structure is VASP's relaxed one, with no thermal motion, so the temperature enters only by the Fermi function. Spin–orbit coupling, localisation beyond the cell, and a real sample's impurities, voids and surfaces are left out.", "known_error": "It narrowly missed our bar on 93 measured amorphous metals with under 40% of Mn, Fe and Co. It was about 10% low on average, and the root-mean-square error of the logarithm was 26% (32% among films), against 53% for one constant. By a split made afterwards, the 71 that are based on transition metals give 21% against 28%, with 83% of clearly different pairs in the right order, where our bar is 85%. All ten that measure over 300 µΩ cm came out at 0.4 to 0.7 of that. Only one of the 93 held nitrogen, and none was a boride or phosphide of an early transition metal.", "cautions": ["Some of these results are doubtful; see the notes after them."], "at_300_k_microohm_cm": 167.0, "at_other_broadenings_microohm_cm": {"0.05 eV": 186.0, "0.2 eV": 158.0, "0.4 eV": 148.0}, "notes_on_the_results": {"cautions": ["In this cell, the program found no broadening at which the conductivity is level at 300 K.", "Among the checked alloys that were calculated at 100 to 200 µΩ cm, one constant did as well as this method (22%), so a small difference from another such alloy may not be real."]}}, "density_of_states": {"method": "Our sums over the same levels, in r²SCAN without spin, by our plane-wave PAW DFT code, each broadened by exp(−x²/s²) with s = 0.15 eV, and counting both spins.", "known_error": "It wasn't checked against measurements. A measured Sommerfeld coefficient is larger than the bare one, by the electrons' coupling to vibrations and spins.", "at_the_fermi_level_per_ev_and_atom": 0.63}, "run_times": ["r²SCAN ground state and Kubo–Greenwood sums in our DFT code (102 atoms): 368 s on 16 vCPUs (AMD EPYC)."]}